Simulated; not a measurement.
{"subject": "A step of wet etching: the B–N bond of B(OH)₂–NHSiH₃, attacked in water by H₃O⁺ (hydrolysis), with 3 further water molecules", "context": "The cluster is a free molecule that stands for one site of SiBN, with no lattice to hold it. The etchant is met in acid baths. Clusters and etchants are crossed systematically, so this needn't be a workable etch, and one step's rate isn't a film's etch rate.", "cluster_smiles": "O[B:1](O)[NH:2][SiH3]", "etchant_smiles": "[OH3+:3]", "numbered_atoms": "1 is the centre, 2 leaves it, and 3 or an atom like it attacks. Protons on N, O, S and halogens are free to move, so the names are of the starting forms.", "total_charge": 1, "method": {"search": "A learned potential (OrbMol-v2), with a correction for the solvent that we fitted to DFT, searched at random for the complexes, intermediates and saddles, with protons passing directly or by way of the other molecules. It kept only paths on which the named etchant breaks the named bond, though a water may bind the centre too, and which leave the cluster's other bonds whole. So an attack by another of the molecules, on another bond or on a capping group may be faster. Most of that search ran on a quicker network that we taught to copy the potential, which then refined the lowest. All structures are closed shells, so no path by way of radicals, or of the solid's own electrons and holes, was searched.", "structures_and_vibrations": "B3LYP-D4 in PySCF, in a C-PCM continuum of water with SMD's radii (but at least 2 Å for metals), then converged the lowest candidates, followed each saddle downhill to both its ends by relaxations in short steps, and gave the vibrations, by differences of its forces. Its basis is def2-SVP on H to F, and def2-TZVP on heavier atoms without the main groups' f functions, with diffuse functions on N, chalcogens and halogens. Every structure, vibration and energy here is from DFT or beyond. ", "energies": "Final energies are single points by PySCF, in the def2-TZVPD basis with density fitting, in SMD's continuum of water at 25 °C, with SMD18's radii for Br and I and at least 2 Å for each metal. Elements past Kr have def2's scalar-relativistic core potentials, and there is no other relativity, no spin–orbit coupling and no counterpoise correction. The second continuum is C-PCM, with 1.2 times the van der Waals radii (1.32 Å for H, and at least 2.4 Å for metals) and no surface tensions. The values in a vacuum are on the same structures. There most ions with two or more negative charges don't bind their last electrons, which only the basis holds in. CCSD(T) is a composite estimate of its basis limit in a vacuum, with ωB97M-V's solvation energy added: Hartree–Fock in quadruple zeta, MP2's correlation extrapolated from triple and quadruple zeta (both by PySCF), and Psi4's DLPNO-CCSD(T) less its local MP2 in triple zeta, with its normal cut-offs, but for a tight one on pairs and looser ones on triples. The bases are jun-cc-pV(n+d)Z for H, B to F and Al to Cl, cc-pwCVnZ for the d block, and aug-cc-pwCVnZ less its highest diffuse shell for the heavier p block, with core potentials from Cu on. The d block's outer cores and the heavier p block's d shells are correlated, and other cores are frozen. On 14 small reactions of ours, the local approximation was 0.014 eV (0.6% of their mean size) from canonical CCSD(T) on average, and at most 0.04 eV (3%), and bound every complex a little too weakly.", "charges_and_bond_orders": "Charges, Wiberg's bond orders (both in intrinsic atomic orbitals) and frontier levels are ωB97M-V's in SMD. Atoms are numbered by their lines in that point's own structure, and angles are in degrees.", "free_energies": "A free energy adds to each method's energy the zero-point and thermal terms of a rigid rotor and harmonic oscillator, with Grimme's free-rotor entropy for soft modes, at 1 mol/L. Each state is the lowest arrangement that was found for it, with no symmetry number or entropy of conformers, so values are for one bond. Changes of conformer and of hydrogen bonds, the moves of protons away from an intermediate's centre or within the reactants' and products' complexes, and a metal's uptake of water are all taken to be fast.", "barriers_and_rates": "The barrier is the largest rise in free energy along the path, from the separate reactants, their complex, or any intermediate that is reached before that rise's top. B3LYP-D4, with estimated thermal terms, judges which minima off the path are so reached. But where such a minimum seemed deep enough to raise the barrier, and its way in lay within about 30 kJ/mol of that top, ωB97M-V at 25 °C settles it for all methods. Every method's barrier is along the path that is lowest by ωB97M-V, which needn't be its own lowest. Rates are Eyring's, with no tunnelling or recrossing. The continuum is that of pure water at 25 °C at every temperature, which is a rough stand-in for a hot or concentrated bath, and its own entropy is counted in the energy. Bringing molecules together costs a gas's entropy here, so a barrier from the separate reactants probably grows too fast with temperature, by roughly 15 kJ/mol in 100 K, and these rates give no reliable activation energy."}, "known_errors": "These calculations missed their check against measurements, in every method. On 31 measured rates of molecules in water, ωB97M-V's barriers are 13 kJ/mol (17%) off on average, which is over a hundredfold in rate. It orders 49 of 53 clearly different pairs of molecules' rates rightly, but its differences are about as far off as the measured ones are large. Against 19 etch rates of Si, Ge and their compounds, each taken as one site's barrier, it's 27 kJ/mol (30%) off, and orders only 16 of 21 clear pairs rightly, so it doesn't predict selectivities. Its 22 activation energies are 30 kJ/mol (51%) too low on average. No molecule tested an oxidation, fluoride's attack on Si, or any bond of Si or Ge but Si–O, and nothing tested HfO₂, ZrO₂, a low-k film or any III–V compound but AlN. Water's own path also runs in such a bath, so a barrier above water's doesn't mean that this etchant slows the step. In our own tests, three new searches in place of the one, with an earlier and less thorough way of following them up, moved 102 barriers by 4 kJ/mol (6%) on average, 13 of them by over 10, and by at most 26. Converging and vibrating the structures again in a triple-zeta basis on every atom moved 21 smaller cases' barriers by 1.2 kJ/mol (1.4%) on average, and by at most 4. The forces leave out the grid's response. Adding it, on a finer grid, moved 34 structures' free energies by 0.3 kJ/mol on average (0.4% of a typical barrier), and by at most 3.", "separate_reactants": {"about": "The zero of every level is the cluster alone at 1 mol/L, and the etchant together with its waters at 1 mol/L, each in the continuum.", "cluster": {"centre": "B2", "centre's_charge": 0.92, "centre's_neighbours": [{"atoms": "B2–N4", "group": "NH(Si), which leaves", "length_ang": 1.428, "bond_order": 1.04, "charge": -1.04, "hydrogen_bonds_accepted": 0}, {"atoms": "B2–O1", "group": "OH", "length_ang": 1.381, "bond_order": 0.98, "charge": -0.75, "hydrogen_bonds_accepted": 0, "angle_from_the_leaving_atom": 118}, {"atoms": "B2–O3", "group": "OH", "length_ang": 1.379, "bond_order": 0.99, "charge": -0.75, "hydrogen_bonds_accepted": 0, "angle_from_the_leaving_atom": 124}], "highest_filled_eV": -9.938, "lowest_empty_eV": 0.649}, "etchant_with_its_waters": {"molecules": "H₃O⁺ + 3 H₂O", "highest_filled_eV": -12.24, "imaginary_modes_counted_as_real_per_cm": ["30i"]}}, "mechanism": "associative: the centre takes a new group, and the bond breaks afterwards", "lowest_path_found": [{"point": "the reactants' complex", "molecules": "BSiH₆NO₂ + H₃O⁺ + 3 H₂O", "free_energy_at_25_C_kJ_per_mol": {"ωB97M-V": 32.7, "PBE0-D3(BJ)": 26.0, "r²SCAN-D4": 26.2, "LC-ωPBE-D3(BJ)": 33.6, "CCSD(T)": 35.1, "ωB97M-V in C-PCM": 38.2}, "energy_without_thermal_terms_by_ωB97M-V_kJ_per_mol": -35.5, "centre": "B2", "centre's_charge": 0.9, "centre's_neighbours": [{"atoms": "B2–N4", "group": "NH(Si), which leaves", "length_ang": 1.432, "bond_order": 1.04, "charge": -1.02, "hydrogen_bonds_accepted": 1}, {"atoms": "B2–O1", "group": "OH", "length_ang": 1.381, "bond_order": 0.98, "charge": -0.71, "hydrogen_bonds_accepted": 1, "angle_from_the_leaving_atom": 118}, {"atoms": "B2–O3", "group": "OH", "length_ang": 1.379, "bond_order": 0.99, "charge": -0.71, "hydrogen_bonds_accepted": 1, "angle_from_the_leaving_atom": 124}]}, {"point": "saddle 1", "what": "Between the two ends of its descents, B2–O7 forms.", "unstable_mode_per_cm": "129i", "that_mode_mostly_changes": ["B2–O7"], "free_energy_at_25_C_kJ_per_mol": {"ωB97M-V": 48.4, "PBE0-D3(BJ)": 53.9, "r²SCAN-D4": 51.2, "LC-ωPBE-D3(BJ)": 55.0, "CCSD(T)": 49.6, "ωB97M-V in C-PCM": 41.8}, "energy_without_thermal_terms_by_ωB97M-V_kJ_per_mol": -20.2, "centre": "B2", "centre's_charge": 0.9, "centre's_neighbours": [{"atoms": "B2–N4", "group": "NH₂(Si), which leaves", "length_ang": 1.559, "bond_order": 0.72, "charge": -0.82, "hydrogen_bonds_accepted": 0}, {"atoms": "B2–O1", "group": "OH", "length_ang": 1.357, "bond_order": 1.05, "charge": -0.74, "hydrogen_bonds_accepted": 0, "angle_from_the_leaving_atom": 113}, {"atoms": "B2–O3", "group": "OH", "length_ang": 1.357, "bond_order": 1.07, "charge": -0.73, "hydrogen_bonds_accepted": 0, "angle_from_the_leaving_atom": 114}, {"atoms": "B2–O7", "group": "OH₂", "length_ang": 2.218, "bond_order": 0.18, "charge": -0.74, "hydrogen_bonds_accepted": 0, "angle_from_the_leaving_atom": 90}]}, {"point": "intermediate 1", "what": "an adduct", "molecules": "BSiH₉NO₃⁺ + 3 H₂O", "free_energy_at_25_C_kJ_per_mol": {"ωB97M-V": 21.3, "PBE0-D3(BJ)": 19.3, "r²SCAN-D4": 19.5, "LC-ωPBE-D3(BJ)": 16.7, "CCSD(T)": 22.5, "ωB97M-V in C-PCM": 23.8}, "energy_without_thermal_terms_by_ωB97M-V_kJ_per_mol": -48.7, "centre": "B2", "centre's_charge": 0.89, "centre's_neighbours": [{"atoms": "B2–N4", "group": "NH₂(Si), which leaves", "length_ang": 1.625, "bond_order": 0.61, "charge": -0.84, "hydrogen_bonds_accepted": 0}, {"atoms": "B2–O1", "group": "OH", "length_ang": 1.419, "bond_order": 0.91, "charge": -0.78, "hydrogen_bonds_accepted": 0, "angle_from_the_leaving_atom": 111}, {"atoms": "B2–O3", "group": "OH", "length_ang": 1.431, "bond_order": 0.86, "charge": -0.74, "hydrogen_bonds_accepted": 1, "angle_from_the_leaving_atom": 105}, {"atoms": "B2–O8", "group": "OH₂", "length_ang": 1.532, "bond_order": 0.64, "charge": -0.61, "hydrogen_bonds_accepted": 0, "angle_from_the_leaving_atom": 106}]}, {"point": "saddle 2", "what": "Between the two ends of its descents, H20 moves from O1 to O7.", "unstable_mode_per_cm": "441i", "that_mode_mostly_changes": ["O1–H20", "O7–H20"], "free_energy_at_25_C_kJ_per_mol": {"ωB97M-V": 26.6, "PBE0-D3(BJ)": 20.4, "r²SCAN-D4": 19.4, "LC-ωPBE-D3(BJ)": 20.8, "CCSD(T)": 31.4, "ωB97M-V in C-PCM": 27.7}, "energy_without_thermal_terms_by_ωB97M-V_kJ_per_mol": -38.1, "note": "By ωB97M-V, with the thermal terms, it lies under a neighbouring minimum, and so is no barrier from that side.", "centre": "B2", "centre's_charge": 0.89, "centre's_neighbours": [{"atoms": "B2–N4", "group": "NH₂(Si), which leaves", "length_ang": 1.632, "bond_order": 0.61, "charge": -0.85, "hydrogen_bonds_accepted": 0}, {"atoms": "B2–O1", "group": "OH", "length_ang": 1.498, "bond_order": 0.7, "charge": -0.66, "hydrogen_bonds_accepted": 1, "angle_from_the_leaving_atom": 108}, {"atoms": "B2–O3", "group": "OH", "length_ang": 1.442, "bond_order": 0.85, "charge": -0.75, "hydrogen_bonds_accepted": 1, "angle_from_the_leaving_atom": 104}, {"atoms": "B2–O9", "group": "OH", "length_ang": 1.434, "bond_order": 0.88, "charge": -0.79, "hydrogen_bonds_accepted": 0, "angle_from_the_leaving_atom": 110}], "other_changing_bonds": [{"atoms": "O1–H20", "length_ang": 1.229, "bond_order": 0.39}, {"atoms": "O7–H20", "length_ang": 1.183, "bond_order": 0.44}], "other_imaginary_modes_counted_as_real_per_cm": ["13i"]}, {"point": "intermediate 2", "what": "an adduct", "molecules": "BSiH₈NO₃ + H₃O⁺ + 2 H₂O", "free_energy_at_25_C_kJ_per_mol": {"ωB97M-V": 33.4, "PBE0-D3(BJ)": 28.2, "r²SCAN-D4": 25.0, "LC-ωPBE-D3(BJ)": 30.5, "CCSD(T)": 34.5, "ωB97M-V in C-PCM": 33.7}, "energy_without_thermal_terms_by_ωB97M-V_kJ_per_mol": -46.5, "centre": "B2", "centre's_charge": 0.87, "centre's_neighbours": [{"atoms": "B2–N4", "group": "NH₂(Si), which leaves", "length_ang": 1.654, "bond_order": 0.6, "charge": -0.84, "hydrogen_bonds_accepted": 0}, {"atoms": "B2–O1", "group": "OH", "length_ang": 1.452, "bond_order": 0.81, "charge": -0.75, "hydrogen_bonds_accepted": 1, "angle_from_the_leaving_atom": 107}, {"atoms": "B2–O3", "group": "OH", "length_ang": 1.453, "bond_order": 0.83, "charge": -0.76, "hydrogen_bonds_accepted": 1, "angle_from_the_leaving_atom": 108}, {"atoms": "B2–O6", "group": "OH", "length_ang": 1.457, "bond_order": 0.8, "charge": -0.72, "hydrogen_bonds_accepted": 1, "angle_from_the_leaving_atom": 107}]}, {"point": "saddle 3", "what": "Between the two ends of its descents, B2–N4 breaks.", "unstable_mode_per_cm": "192i", "that_mode_mostly_changes": ["B2–N4"], "free_energy_at_25_C_kJ_per_mol": {"ωB97M-V": 41.1, "PBE0-D3(BJ)": 40.4, "r²SCAN-D4": 35.3, "LC-ωPBE-D3(BJ)": 44.2, "CCSD(T)": 46.7, "ωB97M-V in C-PCM": 48.4}, "energy_without_thermal_terms_by_ωB97M-V_kJ_per_mol": -26.5, "centre": "B2", "centre's_charge": 0.94, "centre's_neighbours": [{"atoms": "B2–N4", "group": "NH₂(Si), which leaves", "length_ang": 2.231, "bond_order": 0.21, "charge": -0.95, "hydrogen_bonds_accepted": 0}, {"atoms": "B2–O1", "group": "OH", "length_ang": 1.405, "bond_order": 0.89, "charge": -0.7, "hydrogen_bonds_accepted": 1, "angle_from_the_leaving_atom": 99}, {"atoms": "B2–O3", "group": "OH", "length_ang": 1.384, "bond_order": 0.98, "charge": -0.75, "hydrogen_bonds_accepted": 0, "angle_from_the_leaving_atom": 100}, {"atoms": "B2–O6", "group": "OH", "length_ang": 1.397, "bond_order": 0.93, "charge": -0.72, "hydrogen_bonds_accepted": 1, "angle_from_the_leaving_atom": 97}]}, {"point": "the products' complex", "molecules": "BH₃O₃ + SiH₆N⁺ + 3 H₂O", "free_energy_at_25_C_kJ_per_mol": {"ωB97M-V": -19.1, "PBE0-D3(BJ)": -21.1, "r²SCAN-D4": -20.3, "LC-ωPBE-D3(BJ)": -17.2, "CCSD(T)": -19.8, "ωB97M-V in C-PCM": -22.9}, "energy_without_thermal_terms_by_ωB97M-V_kJ_per_mol": -85.2, "centre": "B2", "centre's_charge": 0.97, "centre's_neighbours": [{"atoms": "B2–N4", "group": "NH₃(Si), which leaves", "length_ang": 4.264, "bond_order": 0, "charge": -0.79, "hydrogen_bonds_accepted": 0}, {"atoms": "B2–O1", "group": "OH", "length_ang": 1.377, "bond_order": 0.99, "charge": -0.75, "hydrogen_bonds_accepted": 0}, {"atoms": "B2–O3", "group": "OH", "length_ang": 1.374, "bond_order": 0.98, "charge": -0.76, "hydrogen_bonds_accepted": 1}, {"atoms": "B2–O6", "group": "OH", "length_ang": 1.365, "bond_order": 1.02, "charge": -0.76, "hydrogen_bonds_accepted": 0}]}], "barrier": {"at_25_C_kJ_per_mol": {"ωB97M-V": 48.4, "PBE0-D3(BJ)": 53.9, "r²SCAN-D4": 51.2, "LC-ωPBE-D3(BJ)": 55.0, "CCSD(T)": 49.6, "ωB97M-V in C-PCM": 48.4}, "range_over_the_methods_kJ_per_mol": 6.6, "that_range_as_percent_of_ωB97M-V's_barrier": 14, "by_ωB97M-V_it_runs": "from the separate reactants to saddle 1", "its_parts_by_ωB97M-V_kJ_per_mol": {"energy_in_a_vacuum": -69.6, "the_continuum": 49.4, "zero_point_energy": 14.0, "thermal_enthalpy": -2.6, "minus_T_times_entropy": 57.1}, "the_same_rise_by_the_structures'_B3LYP-D4_kJ_per_mol": 48.7}, "rates": [{"celsius": 25, "barrier_by_ωB97M-V_kJ_per_mol": 48.4, "log10_of_the_rate_per_second_with_1_mol_per_L_of_etchant": {"ωB97M-V": 4.3, "PBE0-D3(BJ)": 3.4, "r²SCAN-D4": 3.8, "LC-ωPBE-D3(BJ)": 3.2, "CCSD(T)": 4.1, "ωB97M-V in C-PCM": 4.3}, "log10_of_the_dilute_rate_constant_from_the_separate_reactants_by_ωB97M-V_L_per_mol_s": 4.3}, {"celsius": 80, "barrier_by_ωB97M-V_kJ_per_mol": 58.4, "log10_of_the_rate_per_second_with_1_mol_per_L_of_etchant": {"ωB97M-V": 4.2, "PBE0-D3(BJ)": 3.4, "r²SCAN-D4": 3.8, "LC-ωPBE-D3(BJ)": 3.2, "CCSD(T)": 4.0, "ωB97M-V in C-PCM": 4.1}}, {"celsius": 160, "barrier_by_ωB97M-V_kJ_per_mol": 72.8, "log10_of_the_rate_per_second_with_1_mol_per_L_of_etchant": {"ωB97M-V": 4.2, "PBE0-D3(BJ)": 3.5, "r²SCAN-D4": 3.8, "LC-ωPBE-D3(BJ)": 3.4, "CCSD(T)": 4.0, "ωB97M-V in C-PCM": 3.9}}], "another_path": {"mechanism": "associative: the centre takes a new group, and the bond breaks afterwards", "points": ["the reactants' complex", "saddle 1", "intermediate 1", {"point": "saddle 4", "what": "Between the two ends of its descents, B2–N4 breaks and H16 moves from O6 to O8.", "unstable_mode_per_cm": "236i", "that_mode_mostly_changes": ["B2–N4"], "free_energy_at_25_C_kJ_per_mol": {"ωB97M-V": 45.4, "PBE0-D3(BJ)": 42.8, "r²SCAN-D4": 37.5, "LC-ωPBE-D3(BJ)": 46.8, "CCSD(T)": 52.1, "ωB97M-V in C-PCM": 52.8}, "energy_without_thermal_terms_by_ωB97M-V_kJ_per_mol": -17.2, "centre": "B2", "centre's_charge": 0.92, "centre's_neighbours": [{"atoms": "B2–N4", "group": "NH₂(Si), which leaves", "length_ang": 2.17, "bond_order": 0.24, "charge": -0.95, "hydrogen_bonds_accepted": 0}, {"atoms": "B2–O1", "group": "OH", "length_ang": 1.402, "bond_order": 0.92, "charge": -0.72, "hydrogen_bonds_accepted": 1, "angle_from_the_leaving_atom": 97}, {"atoms": "B2–O3", "group": "OH", "length_ang": 1.389, "bond_order": 0.97, "charge": -0.75, "hydrogen_bonds_accepted": 0, "angle_from_the_leaving_atom": 100}, {"atoms": "B2–O6", "group": "OH", "length_ang": 1.406, "bond_order": 0.88, "charge": -0.71, "hydrogen_bonds_accepted": 1, "angle_from_the_leaving_atom": 100}], "other_changing_bonds": [{"atoms": "O6–H16", "length_ang": 1.453, "bond_order": 0.22}, {"atoms": "O8–H16", "length_ang": 1.054, "bond_order": 0.6}], "other_imaginary_modes_counted_as_real_per_cm": ["33i"]}, "the products' complex"], "barrier_at_25_C_kJ_per_mol": {"ωB97M-V": 48.4, "PBE0-D3(BJ)": 53.9, "r²SCAN-D4": 51.2, "LC-ωPBE-D3(BJ)": 55.0, "CCSD(T)": 52.1, "ωB97M-V in C-PCM": 52.8}}, "net_reaction": {"about": "That bond's reaction with the neutral reagent, between separate molecules in the continuum with no explicit water, each at 1 mol/L but for water, which is pure. Against eight measured equilibria, ωB97M-V's net reactions are 28 kJ/mol (109%) too favourable for the four in which HF replaces a borate's OH, and 6 (47%) off on average for the rest.", "smiles": "O + OB(O)N[SiH3] >> N[SiH3] + OB(O)O", "free_energy_at_25_C_kJ_per_mol": {"ωB97M-V": -26.4, "PBE0-D3(BJ)": -25.3, "r²SCAN-D4": -28.5, "LC-ωPBE-D3(BJ)": -24.4, "CCSD(T)": -24.3, "ωB97M-V in C-PCM": -29.8}, "energy_without_thermal_terms_by_ωB97M-V_kJ_per_mol": -13.0}, "starts_in_the_search": 9918, "series": ["B(OH)₂ bound to a bridge, in which what changes is the group that leaves", "B(OH)₂–NHSiH₃ with each etchant"], "structures_ang": {"the separate cluster": ["O 1.033 0.781 1.234", "B 0.851 0.664 -0.129", "O 1.711 1.351 -0.960", "N -0.219 -0.163 -0.589", "Si -1.334 -1.045 0.408", "H 1.776 1.355 1.473", "H 1.533 1.232 -1.905", "H -0.339 -0.240 -1.598", "H -2.102 -0.143 1.303", "H -0.638 -2.041 1.262", "H -2.271 -1.749 -0.499"], "the reactants' complex": ["O 0.677 -1.075 1.297", "B 0.786 0.298 1.197", "O 2.006 0.818 0.818", "N -0.377 1.092 1.459", "Si -1.855 0.502 2.188", "O 0.126 -0.554 -2.381", "O -0.759 -2.341 -0.761", "O -0.966 1.587 -1.469", "O 2.591 -0.210 -1.740", "H 1.516 -1.537 1.147", "H 2.041 1.787 0.780", "H -0.215 2.098 1.529", "H -2.449 -0.548 1.329", "H -1.623 -0.068 3.539", "H -2.776 1.657 2.289", "H -0.250 -1.300 -1.783", "H -0.331 0.310 -2.069", "H 1.124 -0.457 -2.153", "H -1.723 -2.299 -0.657", "H -0.390 -1.977 0.073", "H -0.874 1.476 -0.498", "H -1.922 1.636 -1.632", "H 3.106 -1.030 -1.682", "H 2.537 0.133 -0.821"], "saddle 1": ["O -1.117 0.368 -0.088", "B -0.131 0.155 -0.995", "O 1.037 0.826 -1.160", "N -0.625 -0.590 -2.272", "Si -2.205 -1.513 -2.104", "O 1.946 2.424 0.892", "O 0.659 -1.747 -0.170", "O 0.278 -1.343 2.504", "O -0.185 1.374 2.233", "H -0.844 0.820 0.750", "H 1.327 1.393 -0.406", "H -0.713 0.110 -3.026", "H -3.260 -0.494 -1.977", "H -2.085 -2.391 -0.932", "H -2.327 -2.277 -3.362", "H 1.970 3.371 0.679", "H 0.128 -1.215 -2.593", "H 2.842 2.208 1.197", "H 1.615 -1.780 -0.330", "H 0.569 -1.648 0.812", "H 1.040 -1.524 3.076", "H 0.149 -0.368 2.543", "H -0.668 1.972 2.824", "H 0.601 1.871 1.905"], "intermediate 1": ["O -0.046 -1.440 -1.816", "B 0.140 -0.797 -0.565", "O 0.244 -1.702 0.538", "N -1.113 0.172 -0.202", "Si -2.610 -0.704 0.366", "O 0.608 -0.549 3.006", "O 1.796 1.395 1.552", "O 1.370 0.114 -0.623", "O 1.520 1.669 -2.696", "H -0.023 -0.839 -2.575", "H 0.831 -2.448 0.347", "H -0.818 0.844 0.522", "H -2.777 -1.889 -0.492", "H -3.729 0.247 0.204", "H -2.391 -1.041 1.783", "H -0.267 -0.355 3.376", "H -1.323 0.752 -1.026", "H 0.429 -1.049 2.173", "H 1.310 2.234 1.584", "H 1.340 0.795 2.200", "H 1.559 0.663 0.227", "H 1.425 0.722 -1.434", "H 0.649 1.993 -2.978", "H 1.878 1.211 -3.474"], "saddle 2": ["O 0.315 1.716 -0.326", "B 1.220 0.529 -0.459", "O 0.950 -0.182 -1.685", "N 0.828 -0.532 0.716", "Si 1.361 -0.079 2.390", "O -2.097 -1.079 0.336", "O -2.061 1.476 0.006", "O -1.177 -1.860 -2.053", "O 2.557 1.008 -0.262", "H 0.671 2.431 0.224", "H 1.188 0.345 -2.461", "H -0.192 -0.717 0.696", "H 1.059 1.353 2.569", "H 2.803 -0.371 2.486", "H 0.580 -0.915 3.325", "H -1.900 -1.472 -0.559", "H 1.253 -1.432 0.454", "H -2.830 -1.583 0.720", "H -2.203 0.478 0.141", "H -0.900 1.611 -0.173", "H -0.407 -1.240 -1.994", "H -1.696 -1.552 -2.812", "H 3.220 0.338 -0.480", "H -2.544 1.728 -0.799"], "intermediate 2": ["O 0.430 -1.117 -0.217", "B 0.224 0.273 -0.581", "O 1.294 1.188 -0.221", "N 0.046 0.326 -2.225", "Si -0.956 -1.019 -2.925", "O -1.039 0.698 0.009", "O 1.428 1.627 2.462", "O -0.861 0.490 2.552", "O -0.192 -1.965 2.287", "H 1.319 -1.429 -0.438", "H 2.155 0.934 -0.585", "H 0.984 0.313 -2.648", "H -2.130 -1.203 -2.054", "H -1.359 -0.588 -4.280", "H -0.093 -2.212 -2.983", "H 1.469 1.545 1.472", "H -0.335 1.248 -2.479", "H -1.268 1.610 -0.225", "H 0.038 0.976 2.668", "H 1.435 2.579 2.649", "H -1.044 0.614 1.544", "H -0.646 -0.513 2.610", "H 0.027 -1.779 1.336", "H -0.929 -2.596 2.272"], "saddle 3": ["O -1.435 1.203 -0.210", "B -0.477 1.654 0.714", "O 0.081 2.898 0.474", "N 1.224 0.349 0.100", "Si 1.914 0.791 -1.448", "O -0.640 1.121 1.995", "O -1.052 -1.598 2.094", "O 0.111 -2.277 -1.872", "O -1.752 -1.364 -0.342", "H -1.410 1.682 -1.052", "H 0.695 3.196 1.161", "H 1.879 0.417 0.883", "H 2.819 -0.243 -2.013", "H 0.807 1.022 -2.404", "H 2.684 2.039 -1.244", "H 0.836 -2.685 -1.371", "H 0.807 -0.583 0.137", "H -0.033 1.492 2.651", "H -1.766 -1.832 2.708", "H -0.901 -0.628 2.213", "H -0.191 -2.967 -2.485", "H -1.020 -1.754 -0.942", "H -1.672 -0.352 -0.387", "H -1.507 -1.581 0.638"], "the products' complex": ["O 1.794 2.932 -0.035", "B 0.672 2.166 -0.260", "O 0.716 1.204 -1.241", "N 0.405 -2.075 0.099", "Si 0.249 -1.577 1.850", "O -0.407 2.444 0.529", "O 2.640 -0.811 -1.043", "O -2.787 1.009 0.392", "O -1.397 -0.498 -1.375", "H 2.531 2.701 -0.620", "H -3.041 0.602 1.236", "H 0.346 -3.092 -0.044", "H 0.463 -0.120 1.854", "H 1.296 -2.314 2.580", "H -1.114 -1.958 2.266", "H -3.552 1.543 0.123", "H -0.339 -1.629 -0.492", "H -1.211 1.895 0.405", "H 3.325 -0.559 -0.404", "H 2.094 -0.002 -1.163", "H -2.057 -0.037 -0.804", "H 1.317 -1.745 -0.310", "H -1.848 -0.726 -2.202", "H -0.095 0.645 -1.341"], "saddle 4": ["O -2.173 -0.391 -0.310", "B -1.186 0.006 0.602", "O -1.570 0.862 1.627", "N -0.147 1.400 -0.697", "Si 1.461 1.905 -0.205", "O -0.168 -0.945 0.793", "O -1.191 -1.421 -2.639", "O 0.806 -2.012 -1.247", "O 1.447 -0.514 2.887", "H -2.917 0.228 -0.348", "H -0.885 1.003 2.297", "H -0.165 0.917 -1.599", "H 2.002 3.020 -1.024", "H 1.382 2.344 1.208", "H 2.352 0.730 -0.331", "H 0.456 -1.606 -0.340", "H -0.825 2.165 -0.757", "H 0.431 -0.778 1.569", "H -1.670 -0.980 -1.892", "H -1.019 -0.724 -3.293", "H 0.027 -1.814 -1.926", "H 0.883 -2.978 -1.143", "H 1.608 0.428 3.053", "H 1.061 -0.847 3.713"]}, "run_times": ["search by a learned potential (OrbMol-v2) plus a model of solvation (24 atoms): 966 s on 32 vCPUs (AMD EPYC).", "convergence of saddles, with the descents to their ends, by B3LYP-D4 in C-PCM water, in PySCF, 5 runs (24 atoms): 308 to 591 s each on 8 vCPUs (AMD EPYC, Intel Xeon).", "relaxation of the lowest candidates by B3LYP-D4 in C-PCM water, in PySCF, 4 runs (24 atoms): 244 to 320 s each on 8 vCPUs (AMD EPYC, Intel Xeon).", "vibrations by B3LYP-D4 in C-PCM water, in PySCF, 8 runs (24 atoms): 360 to 695 s each on 16 vCPUs (AMD EPYC).", "def2-TZVPD single points in PySCF, in four functionals in SMD water, and in ωB97M-V also in C-PCM and a vacuum, 15 runs (3 to 24 atoms): 18 to 688 s each on 4 vCPUs (AMD EPYC, Intel Xeon).", "search by a learned potential (OrbMol-v2) plus a model of solvation, 2 runs (11 to 13 atoms): 104 to 310 s each on 16 vCPUs (AMD EPYC).", "relaxation of the lowest candidates by B3LYP-D4 in C-PCM water, in PySCF, 5 runs (3 to 13 atoms): 17 to 107 s each on 4 vCPUs (AMD EPYC).", "vibrations by B3LYP-D4 in C-PCM water, in PySCF, 5 runs (3 to 13 atoms): 7 to 175 s each on 4 vCPUs (AMD EPYC, Intel Xeon).", "search by a learned potential (OrbMol-v2) plus a model of solvation, 3 runs (3 to 7 atoms): 10 to 184 s each on 4 vCPUs (AMD EPYC)."]}